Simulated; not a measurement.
{"property": "XPS core-level shifts at a defect", "host": "Hf₀.₅Zr₀.₅O₂ in hafnia's polar orthorhombic form, with Hf and Zr in alternate (001) planes", "formula": "HfZrO4", "space_group": "Pc", "defect": "Ag on a site of Hf", "symbol": "Ag_Hf(-1)", "charge": -1, "series": ["Core-level shifts of Ag in Hf₀.₅Zr₀.₅O₂ in hafnia's polar orthorhombic form, with Hf and Zr in alternate (001) planes", "Core-level shifts of the host's atoms around a guest on a site of Hf in Hf₀.₅Zr₀.₅O₂ in hafnia's polar orthorhombic form, with Hf and Zr in alternate (001) planes"], "method": "Every value is calculated by DFT, and not measured, in the plane-wave PAW program VASP 6.6.1. The cell has 144 sites, on a lattice from r²SCAN in our DFT code, with one mean-value k-point, a cutoff of 410 eV and the PAW files Ag, Hf_sv_GW, O and Zr_sv. The start is the lowest state of this charge in an earlier search of many sites, shapes and spins, in r²SCAN and HSE06. Its relaxation is in the meta-GGA r²SCAN, as a closed shell. That state's bonds, charges and core levels are used to choose at most three atoms, within 5.5 Å of the defect. On that structure, r²SCAN, the screened hybrid HSE06 and the GGA PBEsol give each one's binding energy as the difference of two total energies (ΔSCF), without and with a whole core hole. Its electron leaves the cell, the valence electrons relax, and the atoms and the other core electrons are held. The hole has no spin, and there is no spin–orbit coupling. Such an energy holds a constant of the PAW file, so only its shift is given, from a reference in the same supercell. Our own code aligns each cell with the perfect one by its far atoms' core levels, and takes out the potential of a charged defect's images, as Kumagai and Oba's point charges (Phys. Rev. B 89, 195205) in the crystal's calculated static permittivity. Bader charges are from critic2, with the smooth valence density summed in the whole density's basins, so they can differ from all-electron ones. The warm-ups start from neutral atoms' density, which in a charged cell draws a harmless warning from VASP's mixer (BRMIX).", "definitions": "A positive shift is to a higher binding energy. It's that between two peaks of one sample, with one Fermi level, in the limit of few defects. A defect that moves the Fermi level also moves all the peaks together, which isn't counted. A charged defect's own potential is counted, with no screening by free carriers or by a nearby defect of the other sign. The initial-state part is from the Kohn–Sham core level in the ground state, and the screening part is the rest, which is negative where the electrons screen the hole better than at the reference. The final state is the one that an SCF with a closed shell reached, and there are no satellites, widths or intensities. Few atoms lie beside a dilute defect, so a shift doesn't show that its peak could be seen. A small v is a vacancy.", "lab_check": "This method missed its lab check, whose mark was a mean miss of 25%. On 36 shifts of a host's atom with one or two known bonds changed, r²SCAN's mean miss was 0.63 eV, or 56% of the measured shifts' mean size (59% in HSE06 and 52% in PBEsol). Of the 34 that were measured at 0.3 eV or more, it gave 33 the right sign and 1 almost no shift, but it gave the smaller shift of Si–H in silicon the wrong sign. All are lines of O, C, Si, Ge or As, so no metal's line was checked, and none was measured at a lone defect in a bulk crystal. They are of the same bond at a surface, at an interface or in a film, where its strain, screening and charge differ. Our shift was too large in 13 of the 14 where our defect was charged (mostly O–H), and too small in 15 of the 22 where it was neutral. On 6 shifts between two forms of a guest, mostly in heavily doped or implanted samples, r²SCAN's mean miss was 2.55 eV (89%), with every sign right. Most of that miss is from two shifts in SiO₂ between forms of opposite charge, which it made about 2.5 times too large.", "known_error": "In our tests in r²SCAN, a cell about twice as large moved 35 shifts at 16 charged defects by a mean 0.02 eV (1.5% of their mean size) and at most 0.08, and 12 shifts at 6 neutral ones by a mean 0.04 eV (6%) and at most 0.15, at a deep defect in silicon. A cutoff of 600 eV with harder PAW files for the light elements moved 20 shifts by a mean 0.01 eV (0.7%). Like atoms' core levels in the perfect cells differ by up to 0.04 eV, and mostly by under 0.01, so a shift of under 0.1 eV means little. Searching 47 defects again, with three times the random moves, found a state that was over 0.1 eV lower at 5 of their 154 stable charges (3%), all in oxides.", "lines": [{"line": "Ag 3d", "atom": "Ag1", "which": "the defect's own Ag", "neighbours_in_r²SCAN": "6 O at 2.02 to 2.58 Å", "Bader_charge_in_r²SCAN_e": 1.2, "against": "the line of Ag_Hf(-3) in the same crystal", "note": "With the hole the lowest empty level lies only 0.05 eV in r²SCAN and 0.06 eV in PBEsol above the highest filled one, at this k-point, and the far atoms feel only part of the charge that they do of a hole in the perfect crystal (62% in r²SCAN and 57% in PBEsol). So some charge may have fallen towards that hole, or another final state may lie close by, and this shift is less sure.", "shift_eV": {"r²SCAN": 3.23, "HSE06": 3.8, "PBEsol": 2.92}, "agreement_between_methods": "The three methods agree on the sign. They span 0.88 eV, or 27% of their mean size.", "parts_in_r²SCAN_eV": {"initial_state": 5.31, "screening": -2.08}, "alignment_and_images_included_in_r²SCAN_eV": 0.28, "reference_sites_in_r²SCAN": [{"neighbours": "7 O at 2.20 to 2.57 Å", "Bader_charge_e": 0.7}]}, {"line": "O 1s", "atom": "O2", "which": "the O whose bonds the defect changes most, or one of several such, which is on or near a site of its own, 2.0 Å from the nearest part of the defect", "neighbours_in_r²SCAN": "1 Ag at 2.02 Å, 1 Hf at 2.14 Å and 1 Zr at 2.17 Å", "Bader_charge_in_r²SCAN_e": -1.13, "against": "the line of O on the same kind of site in the perfect crystal", "note": "With the hole the far atoms feel only part of the charge that they do of a hole in the perfect crystal (73% in PBEsol). So some charge may have fallen towards that hole, or another final state may lie close by, and this shift is less sure.", "shift_eV": {"r²SCAN": -0.31, "HSE06": -0.25, "PBEsol": -0.28}, "shift_from_the_mean_line_of_all_its_sites_eV": {"r²SCAN": -0.53, "HSE06": -0.49, "PBEsol": -0.51}, "agreement_between_methods": "The three methods agree on the sign. They span 0.06 eV, or 21% of their mean size.", "parts_in_r²SCAN_eV": {"initial_state": 0.48, "screening": -0.79}, "alignment_and_images_included_in_r²SCAN_eV": -0.18, "reference_sites_in_r²SCAN": [{"share": 0.25, "neighbours": "2 Hf at 2.12 to 2.24 Å and 2 Zr at 2.15 to 2.26 Å", "Bader_charge_e": -1.34, "shift_from_the_mean_eV": 0.21}, {"share": 0.25, "neighbours": "2 Hf at 2.13 to 2.25 Å and 2 Zr at 2.13 to 2.26 Å", "Bader_charge_e": -1.34, "shift_from_the_mean_eV": 0.23}, {"is_this_atom's": true, "share": 0.25, "neighbours": "2 Hf at 2.04 to 2.13 Å and 1 Zr at 2.17 Å", "Bader_charge_e": -1.32, "shift_from_the_mean_eV": -0.22}, {"share": 0.25, "neighbours": "2 Zr at 2.04 to 2.16 Å and 1 Hf at 2.13 Å", "Bader_charge_e": -1.32, "shift_from_the_mean_eV": -0.22}]}, {"line": "O 1s", "atom": "O7", "which": "of the O at and around the defect, the one with the largest initial-state shift, which is on or near a site of its own, 2.6 Å from the nearest part of the defect", "neighbours_in_r²SCAN": "2 Zr at 2.06 to 2.17 Å, 1 Hf at 2.09 Å and 1 Ag at 2.58 Å", "Bader_charge_in_r²SCAN_e": -1.31, "against": "the line of O on the same kind of site in the perfect crystal", "shift_eV": {"r²SCAN": -0.8, "HSE06": -0.82, "PBEsol": -0.78}, "shift_from_the_mean_line_of_all_its_sites_eV": {"r²SCAN": -0.57, "HSE06": -0.57, "PBEsol": -0.55}, "agreement_between_methods": "The three methods agree on the sign. They span 0.04 eV, or 5% of their mean size.", "parts_in_r²SCAN_eV": {"initial_state": -0.71, "screening": -0.09}, "alignment_and_images_included_in_r²SCAN_eV": -0.18, "reference_sites_in_r²SCAN": [{"share": 0.25, "neighbours": "2 Hf at 2.12 to 2.24 Å and 2 Zr at 2.15 to 2.26 Å", "Bader_charge_e": -1.34, "shift_from_the_mean_eV": 0.21}, {"is_this_atom's": true, "share": 0.25, "neighbours": "2 Hf at 2.13 to 2.25 Å and 2 Zr at 2.13 to 2.26 Å", "Bader_charge_e": -1.34, "shift_from_the_mean_eV": 0.23}, {"share": 0.25, "neighbours": "2 Hf at 2.04 to 2.13 Å and 1 Zr at 2.17 Å", "Bader_charge_e": -1.32, "shift_from_the_mean_eV": -0.22}, {"share": 0.25, "neighbours": "2 Zr at 2.04 to 2.16 Å and 1 Hf at 2.13 Å", "Bader_charge_e": -1.32, "shift_from_the_mean_eV": -0.22}]}], "structure_in_r²SCAN": {"shape": "One Ag lies on a 7-fold site of Hf, with 6 O at 2.02 to 2.58 Å. Of the host's other atoms, these have drawn together: O–Hf from 3.44 to 2.82 Å.", "largest_force_eV_per_Å": 0.02, "triplet_above_the_closed_shell_at_this_structure_and_k_point_eV": 0.89, "nearest_and_most_shifted_atoms": {"columns": "atom, x, y and z (Å from the defect's middle), Bader charge (e), and initial-state shift (eV; Ag 3d, Hf 4f, O 1s and Zr 3d) from its own site in the perfect crystal, or for one of the defect's own atoms from its reference", "rows": ["Ag1 0.000 0.000 0.000 +1.20 +5.31", "O2 -0.972 -1.554 -0.843 -1.13 +0.48", "O3 1.649 -0.855 -0.859 -1.14 +0.62", "O4 -1.494 1.064 1.033 -1.18 +0.26", "O5 1.141 1.422 1.054 -1.19 +0.47", "O6 0.431 -0.817 2.254 -1.28 -0.51", "O7 1.174 1.699 -1.548 -1.31 -0.71", "O8 -1.792 1.271 -1.535 -1.28 -0.58", "O9 -2.204 -1.595 1.706 -1.32 -0.08", "Zr10 2.242 0.107 2.437 +2.66 -0.24", "Zr11 -0.417 2.443 2.326 +2.67 -0.08", "Zr12 2.207 0.189 -2.708 +2.67 -0.09", "O13 0.446 -0.832 -3.436 -1.32 -0.13", "Hf14 2.568 2.472 -0.199 +2.65 -0.24", "Zr15 -0.439 -2.569 2.457 +2.64 -0.40", "Zr16 -0.397 2.459 -2.650 +2.67 -0.31", "Hf17 -2.729 2.483 -0.188 +2.65 -0.32"]}, "references": {"Ag_Hf(-3)": "One Ag lies on a 7-fold site of Hf, with 7 O at 2.20 to 2.57 Å."}, "primitive_cell_Å": ["0.0000 5.0511 0.0000", "-0.0077 0.0000 5.0781", "5.2654 0.0000 -0.0080"], "supercell_matrix": [[-2, 1, -1], [1, -2, -1], [-1, -2, 1]], "nearest_image_Å": 12.5}, "run_times": ["r²SCAN relaxation in VASP, with core levels and a triplet's single point, 2 runs (144 atoms): 1,220 to 1,550 s each on 16 vCPUs (AMD EPYC).", "r²SCAN relaxation of the perfect cell in VASP, with core levels (144 atoms): 748 s on 16 vCPUs (AMD EPYC).", "r²SCAN single point in VASP, and its Bader charges in critic2, 3 runs (144 atoms): 205 to 250 s each on 16 vCPUs (AMD EPYC).", "r²SCAN single points without a core hole and with each, in VASP, from a semilocal warm-up, 3 runs (144 atoms): 454 to 1,264 s each on 16 vCPUs (AMD EPYC, Intel Xeon).", "HSE06 single point without a core hole, in VASP, from a semilocal warm-up, 3 runs (144 atoms): 1,123 to 1,276 s each on 16 vCPUs (AMD EPYC, Intel Xeon).", "HSE06 single point with a core hole, in VASP, from a semilocal warm-up, 8 runs (144 atoms): 829 to 1,986 s each on 16 vCPUs (AMD EPYC, Intel Xeon).", "PBEsol single points without a core hole and with each, in VASP, from a semilocal warm-up, 3 runs (144 atoms): 143 to 480 s each on 16 vCPUs (AMD EPYC, Intel Xeon).", "PBEsol single point without a core hole, in VASP, from a semilocal warm-up (144 atoms): 122 s on 16 vCPUs (AMD EPYC)."]}